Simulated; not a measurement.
{"formula": "AgVO3·H2O", "space_group": "Pnma", "property": "electric field gradients and quadrupole couplings", "method": {"name": "r²SCAN+rVV10", "program": "dft", "known_error": "In our tests on 74 crystals, 83 quadrupole couplings of various elements lay typically 10% from the measured ones, and within 25% four times in five, though small ones can be far off."}, "notes": ["The gradients are for atoms at rest. Vzz is the tensor's principal value of largest size. A coupling is the size of eQVzz/h, for the isotope's tabulated quadrupole moment Q (Stone, IAEA, INDC(NDS)-0833, 2021). A site's number counts its element's sites in the structure's order.", "Our tests had no ²H. Where water or a CH₃, NH₃ or NH₄ group turns, a measured coupling is an average, and can be far smaller.", "The remaining notes are on the crystal's structure and ground state.", "r²SCAN+rVV10 puts Cu's and Ag's filled d levels too high, so such a compound's gap is typically 0.8 to 1.5 eV too narrow, and can close."], "caution": "The crystal's structure or ground state is in some doubt; see the notes after the results.", "values": {"sites": {"Ag": {"Vzz_1e21_V_per_m2": -12.0, "asymmetry": 0.4}, "V": {"Vzz_1e21_V_per_m2": 3.56, "asymmetry": 0.41, "Vzz_axis": "along b", "isotope": "51V", "quadrupole_coupling_size_MHz": 4.47, "highest_NQR_line_MHz": 0.942}, "O1": {"Vzz_1e21_V_per_m2": -4.57, "asymmetry": 0.78, "isotope": "17O", "quadrupole_coupling_size_MHz": 2.83, "highest_NQR_line_MHz": 0.776}, "O2": {"Vzz_1e21_V_per_m2": 2.19, "asymmetry": 0.39, "isotope": "17O", "quadrupole_coupling_size_MHz": 1.35, "highest_NQR_line_MHz": 0.395}, "O3": {"Vzz_1e21_V_per_m2": -11.7, "asymmetry": 0.75, "isotope": "17O", "quadrupole_coupling_size_MHz": 7.26, "highest_NQR_line_MHz": 2.0}, "O4": {"Vzz_1e21_V_per_m2": -2.79, "asymmetry": 0.76, "isotope": "17O", "quadrupole_coupling_size_MHz": 1.73, "highest_NQR_line_MHz": 0.476}, "H": {"Vzz_1e21_V_per_m2": 3.45, "asymmetry": 0.12, "isotope": "2H", "quadrupole_coupling_size_MHz": 0.239, "highest_NQR_line_MHz": 0.186}}}, "structure": {"cell": {"a": 6.565, "b": 3.69, "c": 15.382}, "sites": [["Ag", "4c", 0.0861, 0.25, 0.0941], ["V", "4c", 0.3804, 0.25, 0.9387], ["O", "4c", 0.0842, 0.25, 0.4685], ["O", "4c", 0.1243, 0.25, 0.9453], ["O", "4c", 0.1995, 0.25, 0.2282], ["O", "4c", 0.4513, 0.25, 0.8372], ["H", "8d", 0.1427, 0.0449, 0.2608]], "relaxed_in": "r²SCAN+rVV10", "starting_structure": "a measured one from the Crystallography Open Database"}, "ground_state": {"method": "r²SCAN+rVV10", "program": "dft", "energy_above_hull_meV_per_atom": 57, "magnetic_order": "none"}, "notes_on_the_results": {"notes": ["By Löwdin's projections, V's d orbitals hold 3.26 electrons, and dxy + dx²−y² − (dxz + dyz)/2 − dz² is +0.21, with z along the axis of Vzz. These counts move charge from anions to cations, so they compare only between sites with like neighbours, and to about 0.03 electron. A positive imbalance makes Vzz more positive, but uneven p orbitals, which aren't counted, often outweigh it.", "The remaining notes are on the crystal's structure and ground state.", "The crystal's relaxation moved far from the starting structure.", "Its volume ends 9% smaller and its cell's a ends 8% shorter than in the measured structure from which it began. The calculation leaves out thermal and zero-point expansion."]}, "run_times": {"this_property": ["r²SCAN+rVV10 single point with electric field gradients (32 atoms, 108 k-points): 17 s on 16 vCPUs (AMD EPYC).", "r²SCAN+rVV10 single point (32 atoms, 108 k-points): 20 s on 16 vCPUs (AMD EPYC).", "Together these used 9.9 vCPU-minutes."]}}